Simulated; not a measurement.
{"formula": "Ba2DySbO6", "space_group": "Fm-3m", "property": "elastic stiffness", "method": {"name": "r²SCAN, from the stresses under strains of about 1% with the atoms relaxed, at 0 K", "program": "our DFT code", "known_error": "In our tests of r²SCAN on semiconductors and insulators without moments, the bulk modulus was typically 6% from the measured one (167 crystals), and the shear modulus 4%, mostly too high (57)."}, "notes": ["The constants are the independent ones, in Voigt's notation.", "The first three moduli are a polycrystal's, as Hill's means of Reuss's and Voigt's bounds, and they give the sound speeds and the Debye temperature. The hydrostatic bulk modulus is a single crystal's, in the limit of zero pressure. The minimum conductivity is Cahill's estimate of what vibrations alone would carry in the same solid fully disordered, at high temperature, and isn't the crystal's.", "An elastically stable crystal can still have unstable vibrations.", "With 4f held in the core, any softening from those electrons' order or their response to a strain is left out. In our tests on 19 such crystals of trivalent lanthanides, eight of them elements, the bulk modulus was typically 4% from the measured one.", "The values leave out spin–orbit coupling.", "The remaining notes are on the crystal's structure and ground state.", "Dy is calculated as trivalent, with its 4f electrons held in the core, so their moment and levels are left out. Its PAW file is pslibrary's, regenerated with an added f projector that was set by agreement with VASP.", "The gap in r²SCAN is usually too narrow, but the 4f levels that are left out, above all Pr's and Tb's, can really lie inside a wide gap, and make the real one narrower still.", "The ground state's values with spin–orbit coupling are our DFT code's without it, plus the changes that VASP finds in r²SCAN, since our DFT code can't add it with our PAW files that hold 4f electrons in the core."], "structure": {"cell": {"a": 8.434}, "sites": [["Ba", "8c", 0.25, 0.25, 0.25], ["Dy", "4a", 0, 0, 0], ["Sb", "4b", 0.5, 0.5, 0.5], ["O", "24e", 0.2639, 0, 0]], "relaxed_in": "r²SCAN", "starting_structure": "a measured one from the Crystallography Open Database"}, "values": {"bulk_modulus_GPa": 147, "shear_modulus_GPa": 88.1, "young_modulus_GPa": 220, "poisson_ratio": 0.25, "elastically_stable": true, "elastic_constants_GPa": {"C11": 291, "C12": 74.7, "C44": 76.9}, "density_g_per_cm3": 7.25, "hydrostatic_bulk_modulus_GPa": 147, "bulk_modulus_bounds_GPa": [147, 147], "shear_modulus_bounds_GPa": [86.8, 89.3], "universal_anisotropy_index": 0.14, "bulk_over_shear_modulus": 1.67, "young_moduli_along_x_y_z_GPa": [260, 260, 260], "linear_compressibilities_along_x_y_z_per_TPa": [2.27, 2.27, 2.27], "longitudinal_sound_speed_km_per_s": 6.04, "transverse_sound_speed_km_per_s": 3.49, "mean_sound_speed_km_per_s": 3.87, "debye_temperature_K": 467, "minimum_lattice_thermal_conductivity_W_per_m_K": 1.2}, "measured": ["Measured: density 7.259 g/cm³ (cubic)."], "ground_state": {"method": "r²SCAN", "program": "our DFT code", "energy_above_hull_meV_per_atom": 0, "magnetic_order_without_4f_moments": "none"}, "run_times": {"this_property": ["Our DFT code, r²SCAN relaxation in a fixed cell for the elastic constants, 2 runs (10 atoms, 5×5×5 k-mesh, 3 steps): 19 to 20 s each on 4 vCPUs (AMD EPYC)."]}}